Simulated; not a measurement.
{"formula": "BiAlO3", "space_group": "R3c", "property": "point defect", "of": {"defect": "Pb on Bi's site"}, "method": {"name": "r²SCAN supercell at one k-point, searched from several starting structures in PBEsol, relaxed in VASP, given its energies by single points in our DFT code, corrected for its size, and set against HSE06's band edges", "program": "VASP 6.6.1 for the supercells' structures, with our DFT code for their energies, our DFT code for the band edges and the permittivity, and pydefect 0.10.1 for the correction", "known_error": "Twenty-four acceptors' levels were 0.26 eV from measured ones on average, and mostly too deep; formation energies were 0.5 eV off for Schottky and Frenkel pairs, nearly all in halides, and a like calculation of neutral oxygen vacancies was 0.8 eV off. All those tests but the oxygen vacancies' had VASP's energies for the supercells, and not our DFT code's. The cells weren't relaxed again in our DFT code, which would usually change the energies only slightly. A capture's relaxation and emission peak are more sensitive to that."}, "notes": ["Charges from +1 to −1 were calculated, in a supercell of 80 atoms whose images lie 10.7 Å apart. There, at one mean-value k-point, away from Γ, VASP relaxed seven defect structures with PBEsol, and then, with r²SCAN, the best at each charge that the defect held. A relaxation stops, often at its first step in the second functional, once it is predicted to gain under 4 meV more in the first or 8 meV in the second, and that gain is counted. One that runs out of steps may have up to 50 meV left. The size correction (after Kumagai and Oba) uses a static permittivity of 30 to 56 by axis.", "Spin–orbit coupling is left out, and could move a level in the 6p shell of Pb by half an eV or more, though hardly one in its 6s shell.", "Only the nearest neighbours are listed, so longer bonds may be left out. In such a compound of Bi, HSE06's gap may be too wide as well as too narrow, and the levels' depths err with it. The edges' error also passes into the formation energies of charged states, and of those with a shallow or localised carrier.", "The remaining notes are on the crystal's structure and ground state.", "The measured crystal that matches it was made under high pressure, and may be only metastable at normal pressure.", "A real form can lie above another if it is made at high pressure or temperature. DFT can also misrank two forms, as r²SCAN puts rutile above anatase, and hcp Co above bcc.", "With spin–orbit coupling a gap in r²SCAN is usually too narrow, so it needn't be nearer the real one than the gap without."], "caution": "Some of these results are doubtful; see the notes after them.", "structure": {"cell": {"a": 5.373, "c": 13.358}, "sites": [["Bi", "6a", 0, 0, 0], ["Al", "6a", 0, 0, 0.2241], ["O", "18b", 0.1352, 0.3445, 0.295]], "relaxed_in": "r²SCAN", "starting_structure": "a measured one from the Crystallography Open Database"}, "values": {"host_band_gap_eV": 4.14, "stable_charges": [1, -1], "further_charges_may_be_stable": true, "transition_levels": [{"charges": "+1/-1", "above_valence_band_eV": 1.25, "below_conduction_band_eV": 2.89}], "formation_energy_with_fermi_level_at_valence_band_top_eV": {"+1": -0.18, "0": 1.14, "-1": 2.31}, "formation_energy_with_fermi_level_in_mid_gap_eV": 0.24, "growth_for_these_energies": {"favours_the_defect": "most", "chemical_potentials_from_elements_at_0_K_eV": {"Pb": -1.4, "Bi": -1.56}, "in_equilibrium_with": ["the phases into which the crystal would decompose, in its place", "O₂ gas at 1000 K and 1 bar", "solid Bi₂Al₄O₉ from the Materials Project", "solid PbO from the Materials Project"]}, "capture_of_a_carrier": {"charge_before": 0, "captures": "electron", "zero_phonon_line_eV": 2.97, "relaxation_energy_eV": 0.87, "mean_phonon_energy_meV": 57, "huang_rhys_factor": 15.3, "classical_barrier_to_nonradiative_capture_eV": 1.27, "emission_peak_if_radiative_eV": 2.1, "emission_width_at_300_K_eV": 0.58}}, "ground_state": {"method": "r²SCAN", "program": "our DFT code", "energy_above_hull_meV_per_atom": 53, "magnetic_order": "none"}, "notes_on_the_results": {"notes": ["Aligned by the mean electrostatic potential, HSE06's valence-band top lies 0.67 eV below r²SCAN's, and its conduction-band bottom 0.06 eV above r²SCAN's, whose gap is 3.41 eV with the supercell's settings. These values leave out spin–orbit coupling, which narrows the ground state's gap by 0.43 eV. Unless it is said below, a deep level stays put while those edges move, so its depth changes by that edge's shift.", "The formation energies and levels are from single points in our DFT code with r²SCAN, at the same k-point, on the structures that VASP relaxed: the perfect cell's and the defect's at charges of +1, 0 and −1, and also as the trapped hole distorts it. The elements' energies are our DFT code's too, as the chemical potentials are. The structures, the spins, the orbitals that decide which states count and the relaxation that follows a capture are VASP's. So are r²SCAN's own gap and band edges above.", "The level (+1/−1) takes more than one electron at once, but there the charge 0 lies 0.08 eV higher, so near that a negative U isn't shown.", "At a charge of −1, it has 12 O at 2.51 to 3.04 Å, where Bi had 12 O at 2.29 to 3.18 Å. At a charge of +1, it has 6 O at 2.26 to 2.30 Å, where Bi had 6 O at 2.29 to 2.54 Å.", "These energies put the crystal 53 meV per atom above its competing phases of other formulas, so it is taken as level with them, which narrows the chemical potentials' range or fixes them.", "At a charge of 0 the defect can capture an electron from the conduction-band bottom, which frees 2.97 eV. The atoms then move, by 2.7 amu^½ Å in mass-weighted distance, and give 0.87 eV to phonons, so the emission peaks at 2.10 eV. Of that relaxation, 0.33 eV is the correction for the cell's size, mostly for the ions' polarisation beyond it. The motion and its forces are only those within the cell. By the forces that set off that motion, the phonons' mean energy is 57 meV, and so the Huang–Rhys factor is 15. That makes the band 0.52 eV wide at half its height in the cold, and 0.58 eV at 300 K. The two states' parabolas cross 1.3 eV up, which is the classical barrier to capture without light. Any error in HSE06's gap passes into these energies. This capture is at the level (0/−1), 1.17 eV above the valence-band top and 2.97 eV below the conduction-band bottom. That isn't among the levels above, since the state at a charge of 0 misses being stable by 0.08 eV where it comes nearest. In that state, with one unpaired electron and 68% of the atoms' spin on one Pb and three O, it has 6 O at 2.37 to 2.45 Å, where Bi had 6 O at 2.29 to 2.54 Å. Stiff modes rule the phonons' mean energy, so the Huang–Rhys factor is a lower bound. In our tests in GaN, this method's emission peaks were 0.15 to 0.9 eV too low.", "O₂ is taken as no richer than at 1000 K and 1 bar, and all else is at 0 K. With the Fermi level less than 0.18 eV above the valence-band top, or less than 1.83 eV below the conduction-band bottom, its energy is below zero, so it would form until it had pushed the Fermi level back. No growth is in equilibrium with so unstable a crystal. Its own atoms' chemical potentials are on average 0.05 eV higher than those that are used, and one element's may be several times that, which would shift the formation energies, but not the levels.", "The remaining notes are on the crystal's structure and ground state.", "Another structure of this formula, one built by analogy with a form of BiGaO₃, in space group Pcca, lies 7 meV per atom below the crystal.", "Without spin–orbit coupling, a wide gap in r²SCAN of an oxide of Bi is typically within about 10% of the measured edge of absorption."]}, "run_times": {"this_property": ["Our DFT code, r²SCAN single point, 6 runs: from 6 s (10 atoms, 108 k-points) to 39 s (80 atoms, 1 k-point, spin-polarised) on 4 vCPUs, summing to 2.1 min.", "Our DFT code, HSE06 single point with band energies (10 atoms, 4×4×4 k-mesh, bands at 1 k-point): 13 s on 16 vCPUs (AMD EPYC).", "Our DFT code, r²SCAN single point with band energies, 2 runs (10 atoms, 196 k-points): 8 s (bands at 4 k-points) and 10 s (bands at 18 k-points) on 4 vCPUs.", "Our DFT code, r²SCAN DFPT Γ-point phonons, permittivity and Born charges with their ground state (10 atoms, 108 k-points, further k-points of its own for the field's response): 13 s on 16 vCPUs (AMD EPYC).", "pydefect, finite-size charge corrections, 16 runs: 2 to 3 s each on 4 vCPUs (AMD EPYC), summing to 41 s.", "Its runs, timed or not, include those on the perfect crystal, and any on an element, but not those behind its hull of competing phases."]}}